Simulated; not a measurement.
{"formula": "PrRhIn5", "space_group": "P4/mmm", "property": "orbital make-up of the electronic states", "method": {"name": "r²SCAN, with Löwdin's projections of the states", "program": "our DFT code", "known_error": "In our tests on 61 crystals, our DFT code and VASP agreed within 0.05 eV on a centre and 1 point on a share nine times in ten, but another choice of orbitals often changes a share by 10 to 60% of itself, and typically moves a centre by 0.1 eV, or by 0.3 for an early metal's d and 0.7 for a metal's p."}, "notes": ["Our DFT code projects the states on free atoms' orbitals, made orthogonal by Löwdin's method, and our own script averages over energy, so counts and shares are approximate.", "A shell's centre is the mean energy of the middle 80% of its filled states, over all its element's atoms, and its marks are the means around their 10% and 90% points. Its count includes its share of the bonds, so a formally empty shell has one too.", "Energies are from the Fermi level, and states are counted down to −12 eV, or −17 for Pr 5d, In 5s and In 5p. A shell may have gaps between its marks, so its centre is a mean and needn't be a level. Weight in a distant band can pull a mark far out, and the centre too.", "Densities of states are of both spins, and are converged to about 5%, except beside narrow peaks and in dips. Those at the Fermi level are averaged over about 0.1 eV, so beside a steep edge they take in its tail.", "The rest of the states lies in shells that aren't named, such as most elements' outer s, or in no orbital, as between the atoms. Most metals' empty p shells aren't projected on, so their neighbours' counts and shares take in part of that weight.", "The d shell of Pr is wide enough to take in part of the neighbours' states, so its weight in the filled states and at the Fermi level can be too high.", "These states are calculated without spin–orbit coupling, which would split In 5p.", "The remaining notes are on the crystal's structure and ground state.", "Pr is calculated as trivalent, with its 4f electrons held in the core, so their moment and levels are left out. Its PAW file is pslibrary's, regenerated with an added f projector that was set by agreement with VASP."], "values": {"filled_shells": {"Pr 5d": {"electrons_per_atom": 2.6, "centre_eV": -2.39, "lower_mark_eV": -6.0, "upper_mark_eV": -0.6}, "Rh 4d": {"electrons_per_atom": 8.5, "centre_eV": -2.52, "lower_mark_eV": -4.1, "upper_mark_eV": -1.3}, "In 5s": {"electrons_per_atom": 1.1, "centre_eV": -5.79, "lower_mark_eV": -8.3, "upper_mark_eV": -2.6}, "In 5p": {"electrons_per_atom": 1.9, "centre_eV": -3.16, "lower_mark_eV": -7.1, "upper_mark_eV": -0.8}}, "states_at_the_fermi_level_per_eV_per_atom": 0.26, "mean_states_per_eV_per_atom_in_ranges_from_the_fermi_level": {"−1.5 to 0 eV": 0.45, "−0.3 to 0 eV": 0.29, "0 to 0.3 eV": 0.28, "0 to 1.5 eV": 0.4}, "shares_at_the_fermi_level_percent": {"In 5p": 50, "Pr 5d": 20, "Rh 4d": 16, "In 5s": 11, "the rest": 3}, "states_at_the_fermi_level_per_eV_per_atom_of_its_element": {"Pr 5d": 0.38, "Rh 4d": 0.29, "In 5s": 0.04, "In 5p": 0.18}}, "structure": {"cell": {"a": 4.671, "c": 7.599}, "sites": [["Pr", "1a", 0, 0, 0], ["Rh", "1b", 0, 0, 0.5], ["In", "1c", 0.5, 0.5, 0], ["In", "4i", 0, 0.5, 0.3068]], "relaxed_in": "r²SCAN", "starting_structure": "a calculated one from the Materials Project"}, "ground_state": {"method": "r²SCAN", "program": "our DFT code", "energy_above_hull_meV_per_atom": 0, "magnetic_order_without_4f_moments": "none"}, "notes_on_the_results": {"notes": ["Within 1.5 eV of the Fermi level the density of states, per eV and atom and averaged over about 0.1 eV, is highest (0.87) at the lower end of that range. Within 1.5 eV of the Fermi level it is lowest (0.25) at +0.10 eV."]}, "run_times": {"this_property": ["Our DFT code, r²SCAN single point with density of states (7 atoms, 320 k-points, 1,764-point k-mesh for the density of states): 55 s on 4 vCPUs (AMD EPYC)."]}}